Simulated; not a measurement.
{"formula": "Mg2Ag3Sn", "space_group": "P2/m", "property": "relaxed structure and formation energy", "method": {"name": "r²SCAN", "program": "dft", "known_error": "On alloys and other crystals with few anions or none in our tests, it missed measured formation enthalpies by 0.05 eV per atom and volumes by 1.5% on average. Its competing phases and elements may have used any of our builds. Put on one zero, their energies agreed within 0.13 meV per atom in nine of ten, but about one magnetic run in fifty ended in another state."}, "notes": ["A learned potential took the relaxation's first steps, and DFT finished it. No distortion of lower symmetry was looked for, except any that an order of spins or orbitals brings, so the crystal may be unstable against one.", "The values with spin–orbit coupling rest on a further run, with no atom moved. All the others leave it out.", "The hull is built from a list of measured and predicted phases of these elements, in the same method. Most of those were relaxed by a learned potential and then loosely by DFT, which in a few left the potential's cell as it was.", "In our tests the cohesive energies of 22 transition metals missed by 0.4 eV per atom on average, and a compound carries its elements' errors in proportion.", "The states at the Fermi level are averaged over about 0.1 eV.", "A label such as Mg1 counts that element's sites, in the structure's order.", "The formation energy is relative to hcp Mg, fcc Ag and grey Sn.", "Our list of phases has no other structure of this formula, so none was compared.", "r²SCAN puts grey tin, the reference for Sn, about 0.1 eV per atom too far below white tin, the metal (against the real difference in Mehl et al., arXiv:2010.07168). So a metal's formation energy can be about 0.1 eV too high for each Sn atom, as our fit to measured intermetallics also finds, with a wide scatter. That changes its energy above the hull only where elemental Sn is a competing phase."], "structure": {"cell": {"a": 4.858, "b": 6.469, "c": 7.65, "beta": 108.05}, "sites": [["Mg", "1a", 0, 0, 0], ["Mg", "1b", 0, 0.5, 0], ["Mg", "2m", 0.3716, 0, 0.6673], ["Ag", "2j", 0.5, 0.2317, 0], ["Ag", "4o", 0.1208, 0.2329, 0.3312], ["Sn", "2n", 0.3792, 0.5, 0.6808]], "relaxed_in": "r²SCAN", "before_relaxation": {"source": "a calculated one from the Alexandria database", "space_group": "P2/m", "cell": {"a": 4.854, "b": 6.631, "c": 7.615, "beta": 106.55}, "sites": [["Mg", "1a", 0, 0, 0], ["Mg", "1b", 0, 0.5, 0], ["Mg", "2m", 0.3619, 0, 0.667], ["Ag", "2j", 0.5, 0.2307, 0], ["Ag", "4o", 0.1321, 0.2299, 0.3292], ["Sn", "2n", 0.366, 0.5, 0.6774]]}}, "values": {"formation_energy_eV_per_atom": -0.102, "energy_above_hull_meV_per_atom": 53, "cohesive_energy_eV_per_atom": 2.65, "band_gap_eV": 0.0, "states_at_fermi_level_per_eV_per_atom": 0.23, "unenhanced_sommerfeld_coefficient_mJ_per_K2_per_mol_of_atoms": 0.53, "density_g_per_cm3": 7.13, "volume_Å3_per_atom": 19.05, "magnetic_order": "none", "formation_energy_with_spin_orbit_eV_per_atom": -0.102, "band_gap_with_spin_orbit_eV": 0.0, "states_at_fermi_level_with_spin_orbit_per_eV_per_atom": 0.22, "dimensions_of_bonding": 3, "is_polar": false, "nearest_neighbours_Å": {"Mg–Ag": 2.83, "Ag–Sn": 2.9}, "neighbours": {"Mg1": "8 Ag at 2.85 Å and 4 Mg (2 at 3.23 and 2 at 3.31 Å)", "Mg2": "8 Ag (4 at 2.97 and 4 at 2.99 Å), 2 Mg at 3.23 Å and 4 Sn (2 at 3.24 and 2 at 3.48 Å)", "Mg3": "8 Ag at 2.83 to 2.90 Å, 2 Mg at 3.18 and 3.31 Å and 2 Sn at 3.24 Å", "Ag1": "6 Mg (4 at 2.85 and 2 at 2.99 Å), 2 Sn at 2.90 Å and 6 Ag at 3.00 to 3.56 Å", "Ag2": "5 Mg at 2.83 to 2.97 Å, 3 Sn (1 at 2.96, 1 at 3.01 and 1 at 3.10 Å) and 4 Ag at 3.01 to 3.46 Å", "Sn": "8 Ag at 2.90 to 3.10 Å, 4 Mg (3 at 3.24 and 1 at 3.48 Å) and 1 Sn at 3.32 Å"}, "lowest_mixture_of_other_formulas": [{"formula": "MgAgSn", "space_group": "F-43m", "share_of_atoms": 0.5, "formation_energy_eV_per_atom": -0.153, "structure_is_by_analogy": true}, {"formula": "MgAg3", "space_group": "Cmcm", "share_of_atoms": 0.333, "formation_energy_eV_per_atom": -0.13, "structure_is_by_analogy": true}, {"formula": "MgAg", "space_group": "Pm-3m", "share_of_atoms": 0.167, "formation_energy_eV_per_atom": -0.211, "structure_is_from": "the Materials Project"}], "energy_above_that_mixture_meV_per_atom": 53}, "notes_on_the_results": {"notes": ["The relaxed crystal is itself among the listed phases, one from Alexandria.", "No lower state came from starting with parallel spins."]}, "run_times": {"relaxation_and_ground_state": ["The learned potential PET-MAD, first guess at the structure, which DFT may not use (12 atoms): 11 s on 4 vCPUs (Intel Xeon).", "r²SCAN single point, 2 runs (12 atoms): 16 s (144 k-points, light settings) and 23 s (54 k-points, spin-polarised) on 4 vCPUs (AMD EPYC).", "r²SCAN single point, 3 runs (12 atoms): from 8 s (144 k-points, spin-polarised, light settings) to 17 s (400 k-points) on 16 vCPUs, summing to 36 s.", "r²SCAN relaxation, 2 runs (12 atoms): 15 s (162 k-points, 4 steps) and 25 s (400 k-points, 5 steps) on 16 vCPUs (AMD EPYC).", "r²SCAN single point with band energies (12 atoms, 200 k-points, bands at 302 k-points): 21 s on 16 vCPUs (AMD EPYC).", "r²SCAN single point with density of states (12 atoms, 72 k-points, 576-point k-mesh for the density of states): 17 s on 16 vCPUs (AMD EPYC).", "r²SCAN+SOC single point with density of states (12 atoms, 72 k-points, 576-point k-mesh for the density of states): 53 s on 16 vCPUs (AMD EPYC).", "Together these used 48 vCPU-minutes."]}}